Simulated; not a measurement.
{"formula": "Cs2YbMgBi2", "space_group": "P-4m2", "property": "relaxed structure and formation energy", "method": {"name": "r²SCAN+rVV10", "program": "dft", "known_error": "On compounds with a large volume per atom in our tests, it missed measured formation enthalpies by 0.06 eV per atom and volumes by 1.7% on average. Its competing phases and elements may have used any of our builds. Put on one zero, their energies agreed within 0.13 meV per atom in nine of ten, but about one magnetic run in fifty ended in another state."}, "notes": ["A learned potential took the relaxation's first steps, and DFT finished it. No distortion of lower symmetry was looked for, except any that an order of spins or orbitals brings, so the crystal may be unstable against one.", "The hull is built from a list of measured and predicted phases of these elements, in the same method. Most of those were relaxed by a learned potential and then loosely by DFT, which in a few left the potential's cell as it was.", "Without spin–orbit coupling, which lowers free atoms of Tl, Pb, Bi and Po, the cohesive energy is too high.", "The formation energy is relative to bcc Cs, fcc Yb, hcp Mg and rhombohedral Bi.", "Our list of phases has no other structure of this formula, so none was compared.", "r²SCAN binds trivalent Yb too weakly, by about 0.6 eV for each Yb atom beyond its usual error, and divalent YbCl₂ by 0.4, in our tests against measurement.", "With spin–orbit coupling a gap in r²SCAN+rVV10 is usually too narrow, so it needn't be nearer the real one than the gap without."], "caution": "Some of these results are doubtful; see the notes after them.", "structure": {"cell": {"a": 5.189, "c": 9.017}, "sites": [["Cs", "2g", 0, 0.5, 0.3605], ["Yb", "1a", 0, 0, 0], ["Mg", "1b", 0.5, 0.5, 0], ["Bi", "2g", 0, 0.5, 0.8102]], "relaxed_in": "r²SCAN+rVV10", "before_relaxation": {"source": "a calculated one from the Open Quantum Materials Database", "space_group": "P-4m2", "cell": {"a": 5.21, "c": 9.129}, "sites": [["Cs", "2g", 0, 0.5, 0.3558], ["Yb", "1a", 0, 0, 0], ["Mg", "1b", 0.5, 0.5, 0], ["Bi", "2g", 0, 0.5, 0.8093]]}}, "values": {"formation_energy_eV_per_atom": -0.754, "energy_above_hull_meV_per_atom": 0, "cohesive_energy_eV_per_atom": 2.54, "band_gap_eV": 0.12, "gap_is_direct": false, "least_direct_gap_eV": 0.15, "density_g_per_cm3": 6.03, "volume_Å3_per_atom": 40.46, "magnetic_order": "none", "formation_energy_with_spin_orbit_eV_per_atom": -0.73, "band_gap_with_spin_orbit_eV": 0.0, "states_at_fermi_level_with_spin_orbit_per_eV_per_atom": null, "dimensions_of_bonding": 3, "is_polar": false, "nearest_neighbours_Å": {"Mg–Bi": 3.11, "Yb–Bi": 3.11, "Cs–Bi": 3.98}, "neighbours": {"Cs": "5 Bi (4 at 3.98 and 1 at 4.05 Å), 2 Yb at 4.16 Å, 2 Mg at 4.16 Å and 4 Cs at 4.45 Å", "Yb": "4 Bi at 3.11 Å, 4 Mg at 3.67 Å and 4 Cs at 4.16 Å", "Mg": "4 Bi at 3.11 Å, 4 Yb at 3.67 Å and 4 Cs at 4.16 Å", "Bi": "2 Yb at 3.11 Å, 2 Mg at 3.11 Å and 5 Cs (4 at 3.98 and 1 at 4.05 Å)"}, "lowest_mixture_of_other_formulas": [{"formula": "CsMgBi", "space_group": "P4/nmm", "share_of_atoms": 0.5, "formation_energy_eV_per_atom": -0.643, "structure_is_by_analogy": true}, {"formula": "CsYbBi", "space_group": "P4/nmm", "share_of_atoms": 0.5, "formation_energy_eV_per_atom": -0.841, "structure_is_from": "OQMD"}], "energy_above_that_mixture_meV_per_atom": -13}, "notes_on_the_results": {"notes": ["The values with spin–orbit coupling rest on a further run, with no atom moved. All the others leave it out. In our tests on four compounds of Pb, formation energies lay 0.12 eV per atom below measured enthalpies on average without the coupling, and 0.03 below with it. The states vary steeply with energy near the Fermi level, so their average can be far from the density at that level itself.", "With a gap as narrow as this crystal's, r²SCAN+rVV10 can put the wrong valley lowest, as it does in Ge.", "The relaxed crystal is itself among the listed phases, one from OQMD.", "No moments survive from a start with parallel spins.", "The band gap is indirect, from a point near k = (0.18, 0.18, 0.06) to Γ. The least direct gap lies at Γ. r²SCAN puts ytterbium's filled 4f states too high, so the real gap may be much wider than r²SCAN's. Here k is in the reciprocal axes of the conventional cell.", "With spin–orbit coupling any gap is at most 0.01 eV."]}, "run_times": {"relaxation_and_ground_state": ["The learned potential PET-MAD, first guess at the structure, which DFT may not use (6 atoms): 9 s on 4 vCPUs (Intel Xeon).", "r²SCAN+rVV10 single point, 5 runs (6 atoms): from 5 s (75 k-points, light settings) to 20 s (256 k-points) on 4 vCPUs, summing to 46 s.", "r²SCAN+rVV10 relaxation, 2 runs (6 atoms, 150 k-points): 12 s (3 steps) and 15 s (6 steps) on 4 vCPUs (AMD EPYC).", "r²SCAN+rVV10 single point with band energies, 2 runs (6 atoms, 100 k-points): 7 s (bands at 15 k-points) and 32 s (bands at 79 k-points) on 4 vCPUs.", "r²SCAN+rVV10+SOC single point with band energies (6 atoms, 75 k-points, bands at 13 k-points): 5 s on 16 vCPUs (AMD EPYC).", "r²SCAN+rVV10+SOC single point with density of states (6 atoms, 72 k-points, 576-point k-mesh for the density of states): 80 s on 16 vCPUs (Intel Xeon).", "Together these used 31 vCPU-minutes."]}}